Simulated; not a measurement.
{"formula": "TlBaSBr", "space_group": "R3m", "property": "band gap", "method": {"name": "HSE06, without phonons or spin–orbit coupling, but for the values that name the coupling", "program": "dft", "known_error": "In our tests on 150 semiconductors to which it gave 1 to 4 eV, HSE06 missed the measured gap by 0.3 eV on average, and was up to about 1 eV too narrow in ionic ones."}, "notes": ["The change that spin–orbit coupling makes to the gap is from HSE06 made self-consistent with it.", "In our tests on five halides of Tl or Pb, HSE06's gap with the coupling was 0.4 to 1.0 eV narrower than the measured one.", "Coordinates of k are in the reciprocal axes of the conventional cell."], "values": {"band_gap_eV": 3.42, "gap_type": "direct", "valence_top_at": "zone-boundary point k = (0, 0, 1.5)", "conduction_bottom_at": "zone-boundary point k = (0, 0, 1.5)", "least_direct_gap_eV": 3.42, "band_gap_with_spin_orbit_eV": 3.27, "least_direct_gap_with_spin_orbit_eV": 3.27}, "structure": {"cell": {"a": 4.519, "c": 23.769}, "sites": [["Tl", "3a", 0, 0, 0], ["Ba", "3a", 0, 0, 0.1921], ["S", "3a", 0, 0, 0.5944], ["Br", "3a", 0, 0, 0.776]], "relaxed_in": "r²SCAN+rVV10", "starting_structure": "a calculated one from the Alexandria database"}, "ground_state": {"method": "r²SCAN+rVV10", "program": "dft", "energy_above_hull_meV_per_atom": 63, "band_gap_eV": 3.02, "band_gap_with_spin_orbit_eV": 2.86, "magnetic_order": "none"}, "run_times": {"this_property": ["HSE06 single point with band energies (4 atoms, 32 k-points, bands at 1 k-point): 10 s on 16 vCPUs (Intel Xeon).", "HSE06 single point (4 atoms, 32 k-points): 9 s on 16 vCPUs (Intel Xeon).", "HSE06+SOC single point (4 atoms, 32 k-points): 30 s on 16 vCPUs (Intel Xeon).", "Together these used 13 vCPU-minutes."]}}